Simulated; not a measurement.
{"formula": "CaMg4S5", "space_group": "C2/m", "property": "elastic stiffness", "method": {"name": "r²SCAN, from the stresses under strains of about 1% with the atoms relaxed, at 0 K", "program": "dft", "known_error": "In our tests of r²SCAN on semiconductors and insulators without moments, the bulk modulus was typically 6% from the measured one (167 crystals), and the shear modulus 4%, mostly too high (57)."}, "notes": ["The constants are the independent ones, in Voigt's notation, with x along a and y in the plane of a and b.", "The first three moduli are a polycrystal's, as Hill's means of Reuss's and Voigt's bounds, and they give the sound speeds and the Debye temperature. The hydrostatic bulk modulus is a single crystal's, in the limit of zero pressure. The minimum conductivity is Cahill's estimate of what vibrations alone would carry in the same solid fully disordered, at high temperature, and isn't the crystal's.", "An elastically stable crystal can still have unstable vibrations.", "The remaining notes are on the crystal's structure and ground state.", "The gap in r²SCAN is typically 20 to 30% too narrow, by our tests."], "values": {"bulk_modulus_GPa": 74.2, "shear_modulus_GPa": 51.1, "young_modulus_GPa": 125, "poisson_ratio": 0.22, "elastically_stable": true, "elastic_constants_GPa": {"C11": 144, "C12": 38.9, "C13": 41.5, "C22": 144, "C23": 40.4, "C33": 138, "C44": 51.6, "C55": 52.6, "C66": 49.6, "C15": -0.5, "C25": 0.2, "C35": -0.8, "C46": 0.5}, "density_g_per_cm3": 2.64, "hydrostatic_bulk_modulus_GPa": 74.2, "bulk_modulus_bounds_GPa": [74.2, 74.2], "shear_modulus_bounds_GPa": [51.1, 51.1], "universal_anisotropy_index": 0.0, "bulk_over_shear_modulus": 1.45, "young_moduli_along_x_y_z_GPa": [126, 127, 120], "linear_compressibilities_along_x_y_z_per_TPa": [4.41, 4.45, 4.62], "longitudinal_sound_speed_km_per_s": 7.34, "transverse_sound_speed_km_per_s": 4.4, "mean_sound_speed_km_per_s": 4.87, "debye_temperature_K": 546, "minimum_lattice_thermal_conductivity_W_per_m_K": 1.3}, "structure": {"cell": {"a": 12.441, "b": 3.749, "c": 9.207, "beta": 119.47}, "sites": [["Ca", "2a", 0, 0, 0], ["Mg", "4i", 0.1991, 0, 0.7941], ["Mg", "4i", 0.4014, 0, 0.5979], ["S", "2c", 0, 0, 0.5], ["S", "4i", 0.2058, 0, 0.3109], ["S", "4i", 0.3936, 0, 0.1095]], "relaxed_in": "r²SCAN", "starting_structure": "a calculated one from the Alexandria database"}, "ground_state": {"method": "r²SCAN", "program": "dft", "energy_above_hull_meV_per_atom": 24, "magnetic_order": "none"}, "run_times": {"this_property": ["r²SCAN relaxation in a fixed cell for the elastic constants, 8 runs (10 atoms, 108 k-points): from 7 s (4 steps) to 14 s (3 steps) on 16 vCPUs (AMD EPYC), summing to 84 s."]}}